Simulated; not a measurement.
{"formula": "Ag2BiAlS4", "space_group": "Pmn2_1", "property": "piezoelectric response", "method": {"name": "r²SCAN, from the Berry phases and stresses of strained cells, the Born charges and the vibrations at Γ, at 0 K", "program": "dft", "known_error": "In our tests of r²SCAN on three crystals like wurtzite, d₃₃ was 2 to 20% from the measured one, and a soft crystal's coefficients, or those whose electrons' and atoms' parts largely cancel, can be much further off."}, "notes": ["The coefficients are the independent ones of one domain, in Voigt's notation, with x along a and y in the plane of a and b. e is for a held strain, and d for a free crystal. Both change sign in the inverted crystal.", "The values leave out spin–orbit coupling.", "The remaining notes are on the crystal's structure and ground state.", "r²SCAN puts Cu's and Ag's filled d levels too high, so such a compound's gap is typically 0.6 to 1.1 eV too narrow, and can close.", "With spin–orbit coupling a gap in r²SCAN is usually too narrow, so it needn't be nearer the real one than the gap without."], "structure": {"cell": {"a": 8.925, "b": 6.715, "c": 6.375}, "sites": [["Ag", "4b", 0.2522, 0.1902, 0], ["Bi", "2a", 0, 0.2893, 0.4774], ["Al", "2a", 0, 0.6643, 0.9981], ["S", "2a", 0, 0.3439, 0.8862], ["S", "2a", 0, 0.6601, 0.3584], ["S", "4b", 0.2065, 0.8218, 0.8936]], "relaxed_in": "r²SCAN", "starting_structure": "a calculated one from the Alexandria database"}, "values": {"largest_longitudinal_e_C_per_m2": 0.51, "largest_longitudinal_d_pC_per_N": 11.7, "largest_shear_d_pC_per_N": 26.7, "size_of_hydrostatic_d_pC_per_N": 2.8, "largest_longitudinal_g_mV_m_per_N": 128, "largest_thickness_coupling_k2_percent": 4.0, "largest_shear_thickness_coupling_k2_percent": 5.6, "largest_clamped_film_e31f_C_per_m2": 0.39, "largest_harvesting_figure_GPa": 1.8, "e_C_per_m2": {"e15": 0.19, "e24": -0.17, "e31": -0.01, "e32": -0.16, "e33": 0.51}, "d_pC_per_N": {"d15": 13.5, "d24": -26.7, "d31": -2.8, "d32": -6.1, "d33": 11.7}, "elastic_constants_GPa": {"C11": 111, "C12": 48.6, "C13": 51.2, "C22": 51.7, "C23": 25.2, "C33": 69.2, "C44": 6.3, "C55": 13.8, "C66": 13.2}}, "ground_state": {"method": "r²SCAN", "program": "dft", "energy_above_hull_meV_per_atom": 56, "magnetic_order": "none"}, "notes_on_the_results": {"notes": ["The longitudinal e is largest in size along c, at +0.51 C/m². Of that, −0.66 comes from the electrons with the atoms held, and +1.17 from the atoms' shifts.", "A plate's most nearly longitudinal thickness vibration has a coupling k² of up to 4.0%, with the plate's normal along c. Along it, the static permittivity with the cell held is 10.4, and the stiffness against stretching is 69 GPa. A shear thickness vibration's k² is up to 5.6%, with the normal along b. Its motion is along (x, y, z) = (0.00, 0.00, 1.00), with an e of 0.17 C/m² in size and a stiffness at zero field of 6.3 GPa. The static permittivity along that normal is 8.6.", "In a film that its substrate holds in the plane, the transverse coefficient e₃₁,f, which is the charge on its faces for a stretch in the plane, is up to 0.39 C/m² in size, with the film's normal along c. With that normal, e₃₁,f is −0.39 C/m² for a stretch along (x, y, z) = (1.00, 0.00, 0.00), against −0.34 for one across that. Of the −0.39, +0.84 comes from the electrons with the atoms held, and −1.23 from the atoms' shifts. The harvesting figure e₃₁,f²/ε is up to 1.8 GPa, with the normal along (x, y, z) = (0.00, 0.94, 0.34), where e₃₁,f is 0.38 C/m² in size and the film's relative permittivity is 8.8.", "In size, the largest longitudinal d is 11.7 pC/N, along c. The largest voltage coefficient g of a plate with electrodes on its faces, which is d over the free crystal's permittivity, both along its normal, is 128 mV m/N, along (x, y, z) = (0.00, 0.88, 0.48). The largest shear coefficient of any cut is 26.7 pC/N in size, with the field along b, and the shear in a plane that contains the field. The hydrostatic coefficient, which is the polarisation that an equal pressure on all sides gives, is 2.8 pC/N in size. For a field along the polar axis, in whichever sense gives the larger result, the least of the three principal strain coefficients is −6.1 pC/N."]}, "run_times": {"this_property": ["r²SCAN DFPT Γ-point phonons, permittivity and Born charges with their ground state (16 atoms, 36 k-points, 245-point k-mesh for the density and further k-points of its own for the field's response): 6.2 min on 16 vCPUs (Intel Xeon).", "r²SCAN single point with Berry-phase polarisation (16 atoms, 120 k-points): 92 s on 4 vCPUs (Intel Xeon).", "r²SCAN single point with Berry-phase polarisation, 6 runs (16 atoms, 120 k-points): 11 to 26 s each on 16 vCPUs (Intel Xeon), summing to 98 s.", "Together these used 2.2 vCPU-hours."]}}